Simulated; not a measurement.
{"formula": "Rb2MnSe2S", "space_group": "P-1", "property": "altermagnetism and spin splitting", "method": {"name": "r²SCAN+rVV10", "program": "dft", "known_error": "Its classing of a given order agreed with a second analysis for all 137 antiferromagnets in our tests, so it is as sure as the calculated order and structure."}, "notes": ["The remaining notes are on the crystal's structure and ground state.", "Without a U, the gap in r²SCAN+rVV10 of a compound with moments on an open d shell can be several times too narrow.", "r²SCAN+rVV10 can choose the wrong magnetic order, or give one to a crystal that really has none."], "values": {"is_altermagnet": false, "largest_spin_moment_within_a_sphere_μB": 2.74}, "structure": {"cell": {"a": 6.93, "b": 7.171, "c": 8.961, "alpha": 70.94, "beta": 70.11, "gamma": 66.74}, "sites": [["Rb", "2i", 0.0853, 0.1819, 0.1487], ["Rb", "2i", 0.3428, 0.5507, 0.3206], ["Mn", "2i", 0.3858, 0.0427, 0.6647], ["Se", "2i", 0.1675, 0.3508, 0.7346], ["Se", "2i", 0.3872, 0.8207, 0.9119], ["S", "2i", 0.2929, 0.9487, 0.4928]], "relaxed_in": "r²SCAN+rVV10", "starting_structure": "a calculated one from the Open Quantum Materials Database"}, "ground_state": {"method": "r²SCAN+rVV10", "program": "dft", "energy_above_hull_meV_per_atom": 113, "magnetic_order": "antiferromagnetic"}, "notes_on_the_results": {"notes": ["In the calculated order, spins are opposed in all of the Mn–Mn pairs at 2.97 Å. The real crystal's pattern can be another.", "It isn't an altermagnet, since a translation takes one spin's atoms to the other's, which makes the two spins' bands the same at every k-point. None of the orders that were searched is one."]}}